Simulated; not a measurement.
{"formula": "YPd4CuIn2", "space_group": "R-3m", "property": "optical response and colour of a metal", "method": {"name": "r²SCAN", "program": "dft", "known_error": "In our tests on 21 metals, its reflectance near 633 nm missed the measured one by 4 percentage points in the median, but by 19 to 28 in copper, TiN and AuAl₂, and in an earlier test by 38 in VN."}, "notes": ["The spectrum is that of independent particles, without local fields or spin–orbit coupling. The free electrons' damping isn't calculated, but taken as 0.1 eV. The transitions between bands are smeared by 0.1 eV, and their lifetimes, which would smooth peaks and dips, are left out.", "A reflectance is a flat surface's at normal incidence, and the colour is that of its mirror reflection in daylight. They and ε are means over polarisations. The film is free-standing and has that mean ε, and the sunlight is AM1.5G. The sphere is far smaller than the wavelength, and a value for a range is a mean over photon energy.", "The lowest plasmon is taken as the first energy at which ε₁ rises through zero with an ε₂ under 2, or under 5 if that zero is sharp. The strongest peak of energy loss can lie far higher. Over 8 eV ε₁ often grazes zero, so the plasmon can be many eV wide, and another zero could have counted. Its energy hasn't been tested against measurement."], "structure": {"cell": {"a": 4.569, "c": 23.097}, "sites": [["Y", "3a", 0, 0, 0], ["Pd", "6c", 0, 0, 0.1268], ["Pd", "6c", 0, 0, 0.3892], ["Cu", "3b", 0, 0, 0.5], ["In", "6c", 0, 0, 0.2448]], "relaxed_in": "r²SCAN", "starting_structure": "a calculated one from the Alexandria database"}, "values": {"unscreened_plasma_energy_of_free_electrons_eV": 5.73, "least_unscreened_plasma_energy_over_polarisations_eV": 4.2, "polarisation_of_plasmon_and_onset": "across c", "lowest_plasmon_eV": 11.51, "interband_onset_eV": null, "reflectance_percent": {"450 nm": 40, "550 nm": 49, "633 nm": 61, "650 nm": 63}, "permittivity_at_633_nm": {"ε1": -6.7, "ε2": 12}, "interband_ε2": {"0.5 eV": 52, "0.75 eV": 30, "1 eV": 22, "1.25 eV": 19, "1.5 eV": 16, "2 eV": 11, "3 eV": 10, "5 eV": 5.0}, "plasmonic_quality_−ε1/ε2_at_633_nm": 0.56, "colour_CIELAB": {"L*": 76, "a*": 5, "b*": 10, "C*": 12}, "sunlight_absorbed_by_an_opaque_piece_percent": 36, "daylight_through_a_10_nm_film_percent": 39, "width_of_hyperbolic_range_eV": 0.0, "absorption_of_a_small_sphere_in_water_um2_per_um3": {"400 to 700 nm": 25, "700 to 1350 nm": 4.9}, "mean_interband_ε2_from_800_to_2500_nm": 26}, "ground_state": {"method": "r²SCAN", "program": "dft", "energy_above_hull_meV_per_atom": 53, "magnetic_order": "none"}, "notes_on_the_results": {"notes": ["The free electrons' plasma energy is 5.73 eV (6.4 across c and 4.2 along c). The plasmon is given for light polarised across c, where the crystal conducts best. That polarisation's ε₁ first rises through zero at 2.57 eV, but with an ε₂ of 7.4 that is too damped to count as a plasmon. The lowest zero that is sharp, or has little loss, is the plasmon at 11.51 eV.", "For light polarised across c, the ε₂ of the transitions between bands is already over 1 at 0.3 eV, the lowest energy that is looked at, so no onset is given. A clear window, in which it stays under 1 just above the plasmon, is looked for only where the plasmon lies under 5 eV.", "At 633 nm, depending on the polarisation, it reflects 60% across c and 63% along c, a contrast of 3 points.", "The absorption of a small sphere of it in water has no strong, clear peak between 0.5 and 5 eV, but rises to 93 μm² per μm³ by 5 eV. The sphere's plasmon needs ε₁ near −3.5 and a small ε₂.", "From 2.57 eV to 4.02 eV, ε₁ is negative for one polarisation and positive for another, and that is the widest of several such stretches. But to count as hyperbolic it has to be larger in size than ε₂ in both, and no such range is 0.05 eV wide. Within that stretch it comes nearest at 2.88 eV, where ε is 2.2 + 8.6i across c and −3.2 + 12i along c."]}, "run_times": {"this_property": ["r²SCAN single point with independent-particle optics (8 atoms, 500 k-points, 133 bands, k·p interpolation between the k-points): 99 s on 4 vCPUs (AMD EPYC)."]}}